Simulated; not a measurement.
{"step": "MoO2I2* + Si* → MoO2I* + SiI*", "covered_by": "Si*, 12 in the cell, or 10.7 a nm²", "face": "Mo(110)", "about": "Part of a network of reactions for the thermal atomic layer deposition of Mo on itself. The slab was cut from the crystal at rev-vdW-DF2's lattice (a = 3.149 Å), and is 6.7 Å thick, with its lowest 50% of atoms held. In rev-vdW-DF2's tests of this slab with Cl, CO and an adatom, a finer k-mesh than the energies' moved an energy of adsorption by up to 0.03 eV (1.5%), a wider cell (where the site was the same) by 0.02 eV (0.8%), and more held layers by 0.02 eV (0.9%), where the percentages are of those energies' mean size. ", "method": "Plane-wave PAW DFT in our DFT code. rev-vdW-DF2 made the structures and vibrations, from starts that learned potentials proposed, and r²SCAN+rVV10, optB88-vdW and RPBE are single points on those structures. optB88-vdW is close kin to rev-vdW-DF2, so their agreement shows little. RPBE has no dispersion, so it binds large fragments too weakly, to the slab and to each other. A star marks what is adsorbed. Energies are electronic, with no zero-point energy unless they say so. PET-MAD ran with D3 dispersion. The slab is Mo64, with its lowest 32 atoms held, in a cell of 1.12 nm² by 25 Å, with a dipole correction. Its k-mesh is 2×2 shifted for structures and 3×3 for energies, which are extrapolated from a Gaussian smearing of 0.2 eV. Each energy had a search for lower electronic states. rev-vdW-DF2's also tested for a magnet, and the other methods have spin only where it found one. In a bond or a structure the slab's atoms are marked (s) and the layer's (l), and z is from the slab's highest atom under the layer alone. Atoms count as bonded within 1.22 times the sum of their covalent radii plus 0.1 Å, and hollows of different stacking aren't told apart. Wavenumbers are with the slab held still, so by the reduced mass the stretch of a bond to one of its atoms is too low, by up to about half where that atom is much the lighter. The layer is held still too, so the stretch of a heavy atom's bond to one of its light atoms can be several times too low. The layer serves as the surface. Its atoms stay near their places in the lowest arrangement found in which all touch the slab, and none of the slab's moves by over about 1.8 Å. Each energy is taken against that layer alone. Whatever the equation names is added to the whole layer. Whether such a layer would form, or last at a process's temperature, isn't tested here. Each reactant and product is at its lowest found, in a cell of its own with the whole layer.", "the_layer_alone_in_rev-vdW-DF2": {"copies_by_their_bonds": {"Si to 4 Mo": 8, "Si to 3 Mo": 4}, "contacts_of_bonding_length_between_copies": {"Si–Si": 12}}, "search": "The learned potential PET-MAD began 18 scans and 40 guesses with the bonds half made, and refined the lowest. DFT tried 3 of its lowest paths, and a lower one may exist. Moves between sites are taken to be faster than the step.", "known_errors": ["Against 15 barriers of small molecules on Ru, Rh, Ir and NiAl, derived from measurements (three are those of functionals that match molecular beams, one of them RPBE), the mean absolute error was 0.41 eV (46% of the mean size) in rev-vdW-DF2, 0.50 (55%) in r²SCAN+rVV10, 0.35 (39%) in optB88-vdW and 0.16 (18%) in RPBE. On average rev-vdW-DF2 put the 7 from the gas 0.56 eV (77%) too low, the 5 splittings on the surface 0.29 eV (31%) too low and the 3 recombinations 0.28 eV (22%) too high. In rev-vdW-DF2, 29 differences between them of over 0.2 eV (0.87 on average) were 58% off, and 86% had the right sign. So rev-vdW-DF2 missed our pass mark (0.2 eV and 25%, with differences under 50% off and 85% right in sign). RPBE met it. Trends between faces are barely tested. No measured case had a halogen, a precursor or a large ligand, or was on Mo or a silicide.", "In all 26 whole reactions that were checked against tabulated enthalpies (of metal halides, carbonyls and RuO₄), all four methods put the way from the gaseous precursor to the film too far uphill, by a mean 1.6 to 1.9 eV a molecule (47% to 57% of the mean size). Their spread doesn't show this error, and how it's shared among the steps is unknown.", "That check is of clean faces. Among spectators only two values were checked, water's binding among O on Ru and CO's barrier to burning among O on Rh (with 0.44 of a layer, against the measured 0.5), and the mean absolute error was 0.18 eV (20% of the mean size) in rev-vdW-DF2, 0.33 (37%) in r²SCAN+rVV10, 0.18 (21%) in optB88-vdW and 0.27 (30%) in RPBE. These are too few for a pass.", "A lower arrangement may exist. A fragment that is no step's reactant has seldom had such a start.", "Of 161 random states and tops on covered faces, a search twice as long from another seed found one lower by over 0.1 eV for 29 (18%), by 1.12 eV at most, and only a higher one for 25. It found one for 1 of the 2 that had none.", "In 14 random cases with no spin in the narrower cells, VASP's r²SCAN+rVV10 gave the saddles' heights over their two ends within 0.008 eV of this program's on average (1.0% of their mean size), and 0.04 eV at worst."], "outcome": "On the lowest proposed path DFT couldn't converge this step's saddle, so the barrier is only an estimate, which may be too high or too low. The top is no stationary point: DFT relaxed it with its reacting coordinates held where PET-MAD's path was highest, and with springs on any other bond within the adsorbate that was about to part. ", "in_rev-vdW-DF2": {"apart": {"Si*": "Si to 3 Mo and 2 Si"}, "at_the_top": {"bonds_to_the_slab_Å": {"Mo1–Si(l)": [2.6, 2.68, 2.69, 2.89], "Mo1–Mo(s)": [2.7, 3.12, 3.29, 3.4], "I2–Si(l)": [2.56], "I3–Si(l)": [2.85], "O4–Si(l)": [1.65], "O5–Si(l)": [1.67], "Si6–Si(l)": [2.44, 2.46], "Si6–Mo(s)": [2.66, 2.69, 2.75]}, "own_bonds_Å": {"Mo1–I3": 2.92, "Mo1–O4": 2.11, "Mo1–O5": 2.0}, "bader_charge_e": -2.42, "bader_charges_e": {"Mo1": 0.98, "I2": -0.32, "I3": -0.27, "O4": -1.39, "O5": -1.34, "Si6": -0.08}, "work_function_eV": {"the_layer_alone": 5.19, "with_it": 5.14}}}, "notes": ["MoO2I2* has no energy on this layer, as no state was found in which both stay whole.", "The equation's Si* is a further atom on the whole layer, which is often bound more weakly than the layer's own, and its coverage isn't the layer's. Handing the same piece to the layer's own atoms is another step, the plain splitting.", "Past the top further bonds part, to give MoO2* + SiI* + I*, so the path doesn't end at the equation's products."], "notes_on_the_results": {"doubts": ["In rev-vdW-DF2 1 of 5 starts of Si* didn't stay as they were. The lowest of those moved an atom of the surface by 1.9 Å, 0.33 eV above the given state."]}, "run_times": ["a search for a fragment's layers with the learned potential PET-MAD (89 atoms): 1,412 s on 16 vCPUs (AMD EPYC).", "anneals by molecular dynamics, and relaxations with a learned potential, and not DFT (76 atoms): 113 s on one shared H100.", "relaxations with a learned potential, and not DFT (76 atoms): 1 s on one shared H100.", "rev-vdW-DF2 relaxation of a slab in our DFT code, 5 runs (76 atoms): 47 to 82 s each on 16 vCPUs (AMD EPYC).", "rev-vdW-DF2 single point on a slab in our DFT code, with a search for lower electronic states, 4 runs (76 to 82 atoms): 22 to 262 s each on 16 vCPUs (AMD EPYC).", "a search for a fragment's poses with the learned potential PET-MAD (81 atoms): 822 s on 16 vCPUs (AMD EPYC).", "a search for a step's saddles with the learned potential PET-MAD (82 atoms): 1,289 s on 16 vCPUs (Intel Xeon).", "rev-vdW-DF2 search for a saddle and its ends in our DFT code, with the learned potential PET-MAD choosing the steps (82 atoms): 5,504 s on 16 vCPUs (Intel Xeon).", "r²SCAN+rVV10 single point on a slab in our DFT code, with a search for lower electronic states, 2 runs (76 to 82 atoms): 166 to 286 s each on 16 vCPUs (AMD EPYC).", "optB88-vdW single point on a slab in our DFT code, with a search for lower electronic states, 2 runs (76 to 82 atoms): 41 to 72 s each on 16 vCPUs (AMD EPYC, Intel Xeon).", "RPBE single point on a slab in our DFT code, with a search for lower electronic states, 2 runs (76 to 82 atoms): 73 to 122 s each on 16 vCPUs (Intel Xeon).", "rev-vdW-DF2 force constants of an adsorbate by finite differences in our DFT code (82 atoms): 2,133 s on 16 vCPUs (Intel Xeon)."]}